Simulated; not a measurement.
{"formula": "Ba2Ca3Mg2", "space_group": "Cmmm", "property": "surface energy and work function", "of": {"face": "(0 1 0)", "termination": "Ba, with Mg at 2.36 Å beneath it as cut"}, "method": {"name": "r²SCAN on a slab", "program": "dft", "known_error": "In our r²SCAN tests on four faces of Fe and Ni, work functions were 0.25 to 1.0 eV too low, and Fe's mean surface energy matched measurement; other magnets' are untested."}, "notes": ["The slab was started in the crystal's magnetic order, and no other was tried at the face.", "The surface stress is rough: in our test on one face of a metal, it went from 0.8 to 1.9 N/m with the mesh and the thickness.", "The cut breaks 11.4 Ba–Ba (4.56 Å) bonds per nm², for the two new faces together.", "The slab is bare and stoichiometric. A learned potential (PET-OMat) chose its cut and starting positions, from which r²SCAN relaxed it. A reconstruction may have been missed, and no other thickness was tried."], "caution": "Some of these results are doubtful; see the notes after them.", "values": {"surface_energy_J_per_m2": 0.24, "work_function_eV": 2.47, "tensile_surface_stress_averaged_over_directions_N_per_m": 0.0, "outer_atoms_move_out_from_slab_middle_A": {"Ba": -0.01}}, "structure": {"cell": {"a": 4.237, "b": 34.342, "c": 4.126}, "sites": [["Ba", "4i", 0, 0.1913, 0], ["Ca", "2c", 0.5, 0, 0.5], ["Ca", "4i", 0, 0.0727, 0], ["Mg", "4j", 0, 0.3775, 0.5]], "relaxed_in": "r²SCAN", "starting_structure": "a calculated one from the Alexandria database", "slab": {"atoms": 7, "thickness_A": 17.2, "surface_cell": {"a": 4.13, "b": 4.24, "gamma": 90.0}}}, "ground_state": {"method": "r²SCAN", "program": "dft", "energy_above_hull_meV_per_atom": 43, "magnetic_order": "ferromagnetic", "kind_of_order_is_decided_in_this_method": false}, "notes_on_the_results": {"notes": ["The atoms of so soft a crystal can stay where the learned potential left them, with forces under the limit, so the outer atoms' moves are unsure.", "The remaining notes are on the crystal's structure and ground state.", "The magnetic order is undecided, since the lowest states are too close to rank with confidence. DFT often gives a metal weak moments that the real one lacks, so this one's may not be real."]}, "run_times": {"this_property": ["The learned potential PET-OMat, first guess at the structure, which DFT may not use (7 atoms): 9 s on 4 vCPUs (Intel Xeon).", "The learned potential PET-OMat, screening and relaxations of candidate slabs, 3 runs (at most 96 atoms): from 35 s (1 face) to 4.6 min (14 faces) on 16 vCPUs, summing to 6.6 min.", "r²SCAN relaxation in a fixed cell, 4 runs (spin-polarised, cell with vacuum): from 27 s (7 atoms, 81 k-points, 4 steps) to 14 min (42 atoms, 18 k-points, 5 steps) on 16 vCPUs, summing to 23 min.", "r²SCAN single point, 8 runs (spin-polarised): from 25 s (7 atoms, 182 k-points, cell with vacuum) to 14 min (21 atoms, 52 k-points, cell with vacuum) on 16 vCPUs (Intel Xeon), summing to 51 min.", "Together these used 21 vCPU-hours.", "These runs were for 4 cuts of its faces together."]}}